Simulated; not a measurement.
{"formula": "HfCoBi", "space_group": "F-43m", "property": "elastic stiffness", "method": {"name": "r²SCAN, from the stresses under strains of about 1% with the atoms relaxed, at 0 K", "program": "dft", "known_error": "In our tests of r²SCAN on semiconductors and insulators without moments, the bulk modulus was typically 6% from the measured one (167 crystals), and the shear modulus 4%, mostly too high (57)."}, "notes": ["The constants are the independent ones, in Voigt's notation.", "The first three moduli are a polycrystal's, as Hill's means of Reuss's and Voigt's bounds, and they give the sound speeds and the Debye temperature. The hydrostatic bulk modulus is a single crystal's, in the limit of zero pressure. The minimum conductivity is Cahill's estimate of what vibrations alone would carry in the same solid fully disordered, at high temperature, and isn't the crystal's.", "An elastically stable crystal can still have unstable vibrations.", "The values leave out spin–orbit coupling."], "caution": "The crystal's structure or ground state is in some doubt; see the notes after the results.", "structure": {"cell": {"a": 6.151}, "sites": [["Hf", "4a", 0, 0, 0], ["Co", "4c", 0.25, 0.25, 0.25], ["Bi", "4b", 0.5, 0.5, 0.5]], "relaxed_in": "r²SCAN", "starting_structure": "a calculated one, made by putting other elements into a structure from the Materials Project or the Crystallography Open Database and relaxing it with the learned potential PET-OMat"}, "values": {"bulk_modulus_GPa": 136, "shear_modulus_GPa": 73.3, "young_modulus_GPa": 186, "poisson_ratio": 0.27, "elastically_stable": true, "elastic_constants_GPa": {"C11": 265, "C12": 71.7, "C44": 61.0}, "density_g_per_cm3": 12.7, "hydrostatic_bulk_modulus_GPa": 136, "bulk_modulus_bounds_GPa": [136, 136], "shear_modulus_bounds_GPa": [71.5, 75.2], "universal_anisotropy_index": 0.26, "bulk_over_shear_modulus": 1.85, "young_moduli_along_x_y_z_GPa": [234, 234, 234], "linear_compressibilities_along_x_y_z_per_TPa": [2.45, 2.45, 2.45], "longitudinal_sound_speed_km_per_s": 4.28, "transverse_sound_speed_km_per_s": 2.4, "mean_sound_speed_km_per_s": 2.67, "debye_temperature_K": 296, "minimum_lattice_thermal_conductivity_W_per_m_K": 0.7}, "ground_state": {"method": "r²SCAN", "program": "dft", "energy_above_hull_meV_per_atom": 0, "magnetic_order": "none"}, "notes_on_the_results": {"notes": ["The remaining notes are on the crystal's structure and ground state.", "Spin–orbit coupling narrows the gap in r²SCAN little, if at all. In our tests on such compounds of Pb, Bi or Po, that gap was typically 20 to 30% narrower than HSE06's, which may itself be too wide."]}, "run_times": {"this_property": ["r²SCAN relaxation in a fixed cell for the elastic constants, 2 runs (3 atoms, 7×7×7 k-mesh): 13 s (3 steps) and 15 s (4 steps) on 4 vCPUs (AMD EPYC)."]}}